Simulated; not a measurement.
{"formula": "RbCdNiCl6", "space_group": "C2", "property": "orbital make-up of the electronic states", "method": {"name": "r²SCAN+U+rVV10 (U = 2.4 eV on Ni), with Löwdin's projections of the states", "program": "our DFT code", "known_error": "In our tests on eleven compounds of Cr to Ni, VASP's U, which acts on other orbitals than our DFT code's, gave the d states 1 to 9 points more of the valence edge, in one made the lowest empty state another band's, and moved the d states' centre up by up to 0.4 eV and the anion's p down by up to 0.6 in the five where those were compared, while another choice of orbitals often changes a share by 10 to 60% of itself."}, "notes": ["Our DFT code projects the states on free atoms' orbitals, made orthogonal by Löwdin's method, and our own script averages over energy, so counts and shares are approximate.", "A shell's centre is the mean energy of the middle 80% of its filled states, over all its element's atoms, and its marks are the means around their 10% and 90% points. Its count includes its share of the bonds, so a formally empty shell has one too.", "In our tests against measurement (in arXiv:1505.05245 and arXiv:2007.11150), r²SCAN put the d states of Zn and Cd 1.6 to 3.2 eV too high.", "Energies are from the valence-band top, and states are counted down to −12 eV, or −17 for Rb 4p, Cd 4d and Cl 3p. A shell may have gaps between its marks, so its centre is a mean and needn't be a level. Weight in a distant band can pull a mark far out, and the centre too.", "The U lowers the filled states of the shell that it acts on and raises the empty ones, so these figures depend on its size.", "The shares of the highest filled and the lowest empty state are means over any states that are degenerate with them. Those within 0.3 eV can differ, since a flatter band nearby can outweigh that state.", "The rest of the states lies in shells that aren't named, such as most elements' outer s, or in no orbital, as between the atoms. Most metals' empty p shells aren't projected on, so their neighbours' counts and shares take in part of that weight.", "These states are calculated without spin–orbit coupling, which would split Rb 4p.", "The remaining notes are on the crystal's structure and ground state.", "In our tests on five chlorides and bromides, the gap in r²SCAN with a U was up to 1.5 eV too narrow.", "r²SCAN+U+rVV10 can choose the wrong magnetic order, or give one to a crystal that really has none."], "caution": "The crystal's structure or ground state is in some doubt; see the notes after the results.", "structure": {"cell": {"a": 6.699, "b": 10.595, "c": 7.204, "beta": 93.59}, "sites": [["Rb", "2a", 0, 0, 0], ["Cd", "2b", 0, 0.6788, 0.5], ["Ni", "2b", 0, 0.3254, 0.5], ["Cl", "4c", 0.1425, 0.4767, 0.6821], ["Cl", "4c", 0.1655, 0.1806, 0.6809], ["Cl", "4c", 0.2195, 0.8161, 0.715]], "relaxed_in": "r²SCAN+U+rVV10 (U = 2.4 eV on Ni)", "starting_structure": "a calculated one from the Alexandria database"}, "values": {"filled_shells": {"Rb 4p": {"electrons_per_atom": 6.0, "centre_eV": -8.58, "lower_mark_eV": -8.6, "upper_mark_eV": -8.5}, "Cd 4d": {"electrons_per_atom": 10.0, "centre_eV": -6.42, "lower_mark_eV": -6.5, "upper_mark_eV": -5.8}, "Ni 3d": {"electrons_per_atom": 8.2, "centre_eV": -3.24, "lower_mark_eV": -4.6, "upper_mark_eV": -1.2}, "Cl 3p": {"electrons_per_atom": 5.6, "centre_eV": -1.48, "lower_mark_eV": -3.7, "upper_mark_eV": -0.2}}, "shares_within_0.3_eV_of_the_valence_band_top_percent": {"Cl 3p": 94, "Ni 3d": 3, "Cd 4d": 3, "the rest": 1}, "shares_within_0.3_eV_of_the_conduction_band_bottom_percent": {"Cl 3p": 74, "Ni 3d": 23, "the rest": 2}, "shares_of_the_highest_filled_state_percent": {"Cl 3p": 89, "Ni 3d": 8, "Cd 4d": 2, "the rest": 1}, "shares_of_the_lowest_empty_state_percent": {"Cl 3p": 73, "Ni 3d": 25, "the rest": 2}}, "ground_state": {"method": "r²SCAN+U+rVV10", "program": "our DFT code", "energy_above_hull_meV_per_atom": 120, "magnetic_order": "antiferromagnetic", "kind_of_order_is_decided_in_this_method": false}, "notes_on_the_results": {"notes": ["The highest energy at which Rb 4p holds most of the states is −8.49 eV, and the next band begins 1.90 eV above that.", "The remaining notes are on the crystal's structure and ground state.", "The magnetic order is undecided, since the lowest states are too close to rank with confidence.", "The gap depends on the order: in r²SCAN+U+rVV10 and on the same k-points, another state, with a net moment of 1.0 μB per formula unit, has a gap that is 0.05 eV narrower.", "The electrons with a U may settle in several states, and this is the lowest that a search found in this cell."]}, "run_times": {"this_property": ["Our DFT code, r²SCAN+U+rVV10 single point with density of states (18 atoms, 80 k-points, 441-point k-mesh for the density of states, spin-polarised): 2.5 min on 16 vCPUs (Intel Xeon)."]}}